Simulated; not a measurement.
{"formula": "Sr2AuZn4Sn3", "space_group": "P-4m2", "property": "electric field gradients and quadrupole couplings", "method": {"name": "r²SCAN", "program": "dft", "known_error": "These runs use's own PAW data, which differ from the ground state's."}, "notes": ["The gradients are for atoms at rest. Vzz is the tensor's principal value of largest size. A coupling is the size of eQVzz/h, for the isotope's tabulated quadrupole moment Q (Stone, IAEA, INDC(NDS)-0833, 2021). A site's number counts its element's sites in the structure's order.", "Spin–orbit coupling is left out, which can move the gradients at and beside Au and Sn. In our tests it moved some heavy elements' by next to nothing, and Bi's in Bi₂Se₃ by over half.", "The remaining notes are on the crystal's structure and ground state.", "r²SCAN puts grey tin, the reference for Sn, about 0.1 eV per atom too far below white tin, the metal (against the real difference in Mehl et al., arXiv:2010.07168). So a metal's formation energy can be about 0.1 eV too high for each Sn atom, as our fit to measured intermetallics also finds, with a wide scatter. That changes its energy above the hull only where elemental Sn is a competing phase."], "caution": "Some of these results are doubtful; see the notes after them.", "structure": {"cell": {"a": 4.506, "c": 11.372}, "sites": [["Sr", "2g", 0, 0.5, 0.2457], ["Au", "1a", 0, 0, 0], ["Zn", "1c", 0.5, 0.5, 0.5], ["Zn", "1d", 0, 0, 0.5], ["Zn", "2g", 0, 0.5, 0.8693], ["Sn", "1b", 0.5, 0.5, 0], ["Sn", "2g", 0, 0.5, 0.6363]], "relaxed_in": "r²SCAN", "starting_structure": "a calculated one from the Alexandria database"}, "values": {"sites": {"Sr": {"Vzz_1e21_V_per_m2": -1.98, "asymmetry": 0.74, "isotope": "87Sr", "quadrupole_coupling_size_MHz": 14.6, "highest_NQR_line_MHz": 2.32}, "Au": {"Vzz_1e21_V_per_m2": -7.66, "asymmetry": 0.0, "Vzz_axis": "along c", "isotope": "197Au", "quadrupole_coupling_size_MHz": 101, "highest_NQR_line_MHz": 50.7}, "Zn1": {"Vzz_1e21_V_per_m2": -2.62, "asymmetry": 0.0, "isotope": "67Zn", "quadrupole_coupling_size_MHz": 7.73, "highest_NQR_line_MHz": 2.32}, "Zn2": {"Vzz_1e21_V_per_m2": -2.5, "asymmetry": 0.0, "isotope": "67Zn", "quadrupole_coupling_size_MHz": 7.37, "highest_NQR_line_MHz": 2.21}, "Zn3": {"Vzz_1e21_V_per_m2": -1.36, "asymmetry": 0.53, "isotope": "67Zn", "quadrupole_coupling_size_MHz": 4.02, "highest_NQR_line_MHz": 1.15}, "Sn1": {"Vzz_1e21_V_per_m2": -19.5, "asymmetry": 0.0}, "Sn2": {"Vzz_1e21_V_per_m2": -1.04, "asymmetry": 0.84}}}, "ground_state": {"method": "r²SCAN", "program": "dft", "energy_above_hull_meV_per_atom": 25, "magnetic_order": "none"}, "notes_on_the_results": {"notes": ["At Au, a coarser mesh of k-points changes the gradient by 13%.", "By Löwdin's projections in the DFT code, Au's d orbitals hold 9.72 electrons, and dxy + dx²−y² − (dxz + dyz)/2 − dz² is 0.00, with z along the axis of Vzz. These counts move charge from anions to cations, so they compare only between sites with like neighbours, and to about 0.03 electron. A positive imbalance makes Vzz more positive, but uneven p orbitals, which aren't counted, often outweigh it.", "The gradient at Au is less sure than the known error says. Those of linear gold(I) were 11 to 38% too small, and those of square-planar gold(III) up to 1.9 mm/s off, most of all where the measured one is near zero.", "At Sr, Zn1, Zn2, Zn3, Sn1 and Sn2, a coarser mesh of k-points may change the gradient by up to a quarter, or by 0.04 × 10²¹ V/m² where it is small.", "Where the asymmetry is near 1, Vzz's sign and axis say little."]}, "run_times": {"this_property": ["r²SCAN single point with electric field gradients (10 atoms, 1,620 k-points): 1.8 min on 4 vCPUs (Intel Xeon).", "r²SCAN single point with electric field gradients on a coarser k-mesh as a check (10 atoms, 784 k-points): 46 s on 4 vCPUs (Intel Xeon).", "r²SCAN single point (10 atoms, 384 k-points): 38 s on 4 vCPUs (AMD EPYC).", "Together these used 13 vCPU-minutes."]}}